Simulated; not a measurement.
{"formula": "RbTl2SbO4", "space_group": "Cm", "property": "spin–orbit splittings at the band edges", "method": {"name": "r²SCAN with spin–orbit coupling", "program": "dft", "known_error": "In our tests on 11 semiconductors with no atom heavier than tellurium, r²SCAN's split-off energies were typically 5% under the measured ones (in Carrier and Wei, arXiv:cond-mat/0403409), while its gaps are usually too narrow, and its spin splittings have had only one test against measurement (Sakano et al., arXiv:1205.3005)."}, "notes": ["The bands, and so the gap, were made self-consistent with spin–orbit coupling, with no atom moved.", "Coordinates of k are in the reciprocal axes of the conventional cell.", "The remaining notes are on the crystal's structure and ground state.", "The gap in r²SCAN is typically 20 to 30% too narrow, by our tests."], "structure": {"cell": {"a": 10.893, "b": 6.105, "c": 6.945, "beta": 128.65}, "sites": [["Rb", "2a", 0, 0, 0], ["Tl", "2a", 0.2152, 0, 0.7375], ["Tl", "2a", 0.4987, 0, 0.4152], ["Sb", "2a", 0.758, 0, 0.2082], ["O", "2a", 0.5569, 0, 0.1229], ["O", "2a", 0.9199, 0, 0.5492], ["O", "4b", 0.2848, 0.2465, 0.0798]], "relaxed_in": "r²SCAN", "starting_structure": "a calculated one from the Alexandria database"}, "values": {"r²SCAN_gap_without_the_coupling_eV": 2.68, "r²SCAN_gap_with_the_coupling_eV": 2.63, "valence_top_at": "near k = (1, 0.02, −0.5)", "conduction_bottom_at": "near k = (1, 0.02, −0.5)", "valence_spin_splitting_meV": 4, "valence_spin_splitting_coefficient_α_eV_Å": 0.1, "conduction_spin_splitting_meV": 7, "conduction_spin_splitting_coefficient_α_eV_Å": 0.16}, "ground_state": {"method": "r²SCAN", "program": "dft", "energy_above_hull_meV_per_atom": 73, "magnetic_order": "none"}, "notes_on_the_results": {"notes": ["Without the coupling, neither edge is a threefold level that lies clear of the other bands, so no split-off energy is given.", "Spins at the valence edge: the band's two branches lie 3.6 meV apart. The edge lies 0.024 Å⁻¹ from the zone-boundary point k = (1, 0, −0.5), where time reversal makes them meet, and under 1 meV higher than the band there. Near that point they part by 2αk, with a linear coefficient α of 0.10 eV Å roughly along [1 0 1], 0.05 along [0 1 0], and next to nothing at right angles to both. The spins circle round the point at right angles to k, in Rashba's pattern. Their component along any one axis makes up at most 78% of their squared length, with each direction of k weighted by its splitting squared. Rashba's pattern makes up 88% of the spins' squared length, with the same weights.", "Spins at the conduction edge: the band's two branches lie 6.8 meV apart. The edge lies 0.021 Å⁻¹ from the zone-boundary point k = (1, 0, −0.5), where time reversal makes them meet, and 1.7 meV lower than the band there. Near that point they part by 2αk, with a linear coefficient α of 0.16 eV Å along [0 1 0], 0.08 roughly along [1 0 3], and next to nothing at right angles to both. The spins mix Rashba's pattern with Dresselhaus's. Their component along any one axis makes up at most 79% of their squared length, with each direction of k weighted by its splitting squared. Rashba's pattern makes up 58% of the spins' squared length, with the same weights.", "The remaining notes are on the crystal's structure and ground state.", "The crystal's relaxation began in space group P1 with 8 atoms in the primitive cell, and ended within 0.03 Å of the higher symmetry of space group Cm."]}, "run_times": {"this_property": ["r²SCAN+SOC single point with band energies (8 atoms, 4×4×4 k-mesh, with a search for the band edges over many further k-points): 28 s on 16 vCPUs (Intel Xeon)."]}}